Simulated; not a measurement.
{"formula": "V4MoMn", "space_group": "P4/mmm", "property": "magnetic ground state among collinear orders", "method": {"name": "r²SCAN", "program": "dft", "known_error": "On metals of V to Ni other than oxides and halides in our tests, it told rightly whether a magnet has a net moment or is an antiferromagnet in 82 of 96, made strong magnets' net moments 14% too large on average, and gave moments to 13 of 22 that have no magnetic order. Its competing phases and elements may have used any of our builds. Put on one zero, their energies agreed within 0.13 meV per atom in nine of ten, but about one magnetic run in fifty ended in another state."}, "notes": ["The moments are spins alone, and a site's is that within a sphere whose radius is about 0.4 of its atom's shortest bond.", "A label such as V1 counts that element's sites, in the structure's order.", "Plain r²SCAN's moments in the antiferromagnetic metals that we tested were about right where the measured ones are large, but 1 to 2 μB too high where those are about 2 μB or less. Plain r²SCAN also gives moments, small or large, to many metals that have no magnetic order."], "caution": "Some of these results are doubtful; see the notes after them.", "structure": {"cell": {"a": 2.986, "c": 9.028}, "sites": [["V", "2g", 0, 0, 0.3391], ["V", "2h", 0.5, 0.5, 0.1701], ["Mo", "1a", 0, 0, 0], ["Mn", "1d", 0.5, 0.5, 0.5]], "relaxed_in": "r²SCAN", "starting_structure": "a calculated one from the Open Quantum Materials Database"}, "values": {"magnetic_order": "antiferromagnetic", "kind_of_order_is_decided_in_this_method": true, "net_moment_μB_per_formula_unit": 0.0, "site_moments_μB": {"V1": [1.17, -1.17], "V2": [0.39, -0.39], "Mn": [2.16, -2.16]}, "list_of_orders": [{"order": "the ground state's order (spins opposed in all of the Mn–V1 pairs at 2.56 Å and all of the V1–V1 pairs at 6.14 Å)", "energy_meV_per_magnetic_atom": -1.8}, {"order": "spins opposed in all of the Mn–V1 pairs at 2.56 Å and none of the V1–V1 pairs at 6.14 Å", "energy_meV_per_magnetic_atom": 0}, {"order": "no moments", "energy_meV_per_magnetic_atom": 43}]}, "ground_state": {"method": "r²SCAN", "program": "dft", "energy_above_hull_meV_per_atom": 28}, "notes_on_the_results": {"notes": ["By their coarse meshes of k-points, the list's energies can be several meV off.", "Spins are opposed in all of the Mn–V1 pairs at 2.56 Å and in none of the V1–V1 pairs at 2.90 Å. The spins form alternating (001) layers, 1.4 to 6.1 Å apart.", "This is the lowest state found from 35 collinear starts. The list's distances and energies, per magnetic atom, are from rougher runs with fewer k-points, on the structure relaxed from parallel spins. With the two compared states relaxed and with the full k-points, this state lies 3.5 meV per magnetic atom below the state that parallel spins led to. Some spins of a parallel start turned over by themselves, so there is no relaxed parallel state to compare with. The atoms that count as magnetic here are half of the V and all of the Mn."]}}